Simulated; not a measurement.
{"fragment": "HfH(NH)", "formula": "HfH2N", "face": "HfN(100)", "about": "Part of a network of reactions for the thermal atomic layer deposition of HfN on itself. The slab was cut from the crystal at rev-vdW-DF2's lattice (a = 4.529 Å), and is 6.9 Å thick, with its lowest 50% of atoms held and Hf and N outermost. In rev-vdW-DF2 it had the lowest surface energy of 6 endings with the film's own formula, of 6 low-index faces that aren't polar, each in its smallest cell. In rev-vdW-DF2's tests of this slab with Cl, CO and an adatom, a finer k-mesh than the energies' moved an energy of adsorption by up to 0.02 eV (1.1%), a wider cell (where the site was the same) by 0.01 eV (0.6%), and more held layers by 0.07 eV (3.0%), where the percentages are of those energies' mean size. Its low work function can bring the program's warning of density in the vacuum, but 7.5 Å more vacuum moved the energies of NH₃, NH₂ and Br by at most 0.001 eV (0.1% of their binding). Vibrations are taken on a rigid slab, so by the reduced mass the stretch of a bond to one of its N, other than H's, can be a quarter or more too low.", "method": "Plane-wave PAW DFT. rev-vdW-DF2 made the structures and vibrations, from starts that learned potentials proposed, and r²SCAN+rVV10, optB88-vdW and RPBE are single points on those structures. optB88-vdW is close kin to rev-vdW-DF2, so their agreement shows little, and RPBE has no dispersion, so it binds large fragments too weakly. A star marks what is adsorbed. Each fragment is alone in its cell on a clean face, where a film that grows is crowded and rough. Energies are electronic, with no zero-point energy unless they say so. The slab is Hf40N40, with its lowest 40 atoms held, in a cell of 1.03 nm² by 22.5 Å, with a dipole correction. Its k-mesh is 2×2 shifted for structures and 3×3 for energies, which are extrapolated from a Gaussian smearing of 0.2 eV. Each energy had a search for lower electronic states. rev-vdW-DF2's also tested for a magnet, and the other methods have spin only where it found one. Free molecules and solids were relaxed in rev-vdW-DF2 too, in cells and meshes of their own, and each method has one cutoff for them and the slab. Atoms count as bonded within 1.22 times the sum of their covalent radii plus 0.1 Å, and hollows of different stacking aren't told apart. Wavenumbers are with the slab held still, so by the reduced mass the stretch of a bond to one of its atoms is too low, by up to about half where that atom is much the lighter.", "search": "The learned potential PET-MAD relaxed 40 starts, which were made by docking it at random sites. It then tried 16 changes to the lowest. Another learned potential relaxed 96 more starts. DFT relaxed 2 of the proposed structures.", "known_errors": ["Against 9 binding energies of H, O and small molecules on Ru, Rh and Ir, derived from measurements, the mean absolute error was 0.33 eV (29% of the mean size) in rev-vdW-DF2, 0.49 (43%) in r²SCAN+rVV10, 0.33 (29%) in optB88-vdW and 0.29 (25%) in RPBE. In rev-vdW-DF2, all of them were too strong. RPBE's error is mostly that of NH₃ and two alkanes, which it binds too weakly or not at all. In rev-vdW-DF2, 7 differences between them of over 0.2 eV (0.61 on average) were 25% off, and 100% had the right sign. So rev-vdW-DF2 missed our pass mark (0.2 eV and 25%, with differences under 50% off and 85% right in sign). Trends between faces are barely tested. No measured case had a halogen, a precursor or a large ligand, or was on Mo or a compound.", "In all 26 whole reactions that were checked against tabulated enthalpies (of metal halides, carbonyls and RuO₄), all four methods put the way from the gaseous precursor to the film too far uphill, by a mean 1.6 to 1.9 eV a molecule (47% to 57% of the mean size). Their spread doesn't show this error, and how it's shared among the steps is unknown.", "A random 75 early fragments were searched again, about three times as hard and from another seed. In rev-vdW-DF2 that found a state over 0.1 eV lower (3% of a mean formation energy) in 6 of them, by at most 0.8 eV. The larger ones among them had had about 50 to 65 starts on PET-MAD, where later ones have 112."], "formation_energy_eV": {"reaction": "Hf(solid) + NH3(g) → HfH(NH)* + 0.5 H2(g)", "rev-vdW-DF2": -1.12, "r²SCAN+rVV10": -1.41, "optB88-vdW": -1.38, "RPBE": -0.54, "range": "0.87 eV, 78% of their mean size (0.29 eV without RPBE)", "signs": "agree"}, "in_rev-vdW-DF2": {"bonded": "Hf to 4 Hf and 1 N; H to 1 Hf; N to 1 Hf", "bonds_to_the_slab_Å": {"Hf1–N(s)": [2.06], "Hf1–Hf(s)": [3.06, 3.12, 3.15, 3.15], "H2–Hf(s)": [2.02], "N3–Hf(s)": [2.15]}, "own_bonds_Å": {"Hf1–H2": 2.1, "Hf1–N3": 1.98, "N3–H4": 1.02}, "bader_charge_e": -0.58, "bader_charges_e": {"Hf1": 1.21, "H2": -0.65, "N3": -1.49, "H4": 0.35}, "work_function_eV": {"clean": 2.87, "with_it": 3.15}, "d_band_centre_of_the_bonded_atoms_when_clean_eV": 1.44, "largest_move_of_a_slab_atom_Å": 0.25, "wavenumbers_cm-1": "59 97 140 164 388 393 532 548 628 1064 1203 3434", "structure_Å": "Hf1 0.00 0.00 2.04; H2 0.94 1.88 1.97; N3 -0.88 -1.77 2.20; H4 -1.23 -2.48 2.85; Hf(s) 2.09 -1.07 -0.05; Hf(s) -1.06 -2.10 0.09; Hf(s) 1.04 2.08 -0.03; Hf(s) -2.11 1.04 -0.05; N(s) -0.01 -0.01 -0.01"}, "run_times": ["a search for a fragment's poses with the learned potential PET-MAD (84 atoms): 191 s on 16 vCPUs (Intel Xeon).", "relaxations with a learned potential, and not DFT (84 atoms): 14 s on one shared H100.", "rev-vdW-DF2 relaxation of a slab, 3 runs (80 to 84 atoms): 41 to 252 s each on 16 vCPUs (AMD EPYC).", "rev-vdW-DF2 single point on a slab, with a search for lower electronic states, 3 runs (80 to 84 atoms): 29 to 457 s each on 16 vCPUs (AMD EPYC).", "r²SCAN+rVV10 single point on a slab, with a search for lower electronic states, 2 runs (80 to 84 atoms): 394 to 399 s each on 16 vCPUs (Intel Xeon).", "optB88-vdW single point on a slab, with a search for lower electronic states, 2 runs (80 to 84 atoms): 164 to 166 s each on 16 vCPUs (Intel Xeon).", "RPBE single point on a slab, with a search for lower electronic states, 2 runs (80 to 84 atoms): 51 to 104 s each on 16 vCPUs (AMD EPYC).", "rev-vdW-DF2 force constants of an adsorbate by finite differences in the DFT code (84 atoms): 522 s on 16 vCPUs (Intel Xeon)."]}